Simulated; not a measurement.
{"formula": "Y8As3NSe4", "space_group": "R-3m", "property": "optical response and colour of a metal", "method": {"name": "r²SCAN", "program": "dft", "known_error": "In our tests on 21 metals, its reflectance near 633 nm missed the measured one by 4 percentage points in the median, but by 19 to 28 in copper, TiN and AuAl₂, and in an earlier test by 38 in VN."}, "notes": ["The spectrum is that of independent particles, without local fields or spin–orbit coupling. The free electrons' damping isn't calculated, but taken as 0.1 eV. The transitions between bands are smeared by 0.1 eV, and their lifetimes, which would smooth peaks and dips, are left out.", "A reflectance is a flat surface's at normal incidence, and the colour is that of its mirror reflection in daylight. They and ε are means over polarisations. The film is free-standing and has that mean ε, and the sunlight is AM1.5G. The sphere is far smaller than the wavelength, and a value for a range is a mean over photon energy. The dip is the lowest clear local minimum from 390 to 750 nm, and its place is only rough.", "The lowest plasmon is taken as the first energy at which ε₁ rises through zero with an ε₂ under 2, or under 5 if that zero is sharp. The strongest peak of energy loss can lie far higher. Over 8 eV ε₁ often grazes zero, so the plasmon can be many eV wide, and another zero could have counted. Its energy hasn't been tested against measurement."], "values": {"unscreened_plasma_energy_of_free_electrons_eV": 3.45, "least_unscreened_plasma_energy_over_polarisations_eV": 3.13, "polarisation_of_plasmon_and_onset": "across c", "lowest_plasmon_eV": 16.42, "interband_onset_eV": null, "reflectance_percent": {"450 nm": 25, "550 nm": 18, "633 nm": 12, "650 nm": 13}, "permittivity_at_633_nm": {"ε1": 2.4, "ε2": 2.3}, "dip_in_reflectance": {"wavelength_nm": 630, "reflectance_percent": 12}, "interband_ε2": {"0.5 eV": 24, "0.75 eV": 11, "1 eV": 8.8, "1.25 eV": 5.3, "1.5 eV": 4.1, "2 eV": 2.1, "3 eV": 4.6, "5 eV": 8.2}, "colour_CIELAB": {"L*": 49, "a*": -7, "b*": -13, "C*": 15}, "sunlight_absorbed_by_an_opaque_piece_percent": 60, "daylight_through_a_10_nm_film_percent": 73, "width_of_hyperbolic_range_eV": 0.0, "absorption_of_a_small_sphere_in_water_um2_per_um3": {"400 to 700 nm": 11, "700 to 1350 nm": 21}, "mean_interband_ε2_from_800_to_2500_nm": 9.2}, "structure": {"cell": {"a": 8.014, "c": 19.927}, "sites": [["Y", "6c", 0, 0, 0.246], ["Y", "18h", 0.154, 0.846, 0.5735], ["As", "9d", 0.5, 0, 0.5], ["N", "3b", 0, 0, 0.5], ["Se", "3a", 0, 0, 0], ["Se", "9e", 0.5, 0, 0]], "relaxed_in": "r²SCAN", "starting_structure": "a calculated one from the Alexandria database"}, "ground_state": {"method": "r²SCAN", "program": "dft", "energy_above_hull_meV_per_atom": 73, "magnetic_order": "none"}, "notes_on_the_results": {"notes": ["The free electrons' plasma energy is 3.45 eV (3.6 across c and 3.1 along c). The plasmon is given for light polarised across c, where the crystal conducts best. That polarisation's ε₁ first rises through zero at 1.75 eV, but with an ε₂ of 2.3 that is too damped to count as a plasmon. With such a loss a zero counts only if its width is under a fifth of its energy, and this one's width is 0.40 eV. The lowest zero that is sharp, or has little loss, is the plasmon at 16.42 eV.", "Up to 8 eV, the mean ε₂ of the transitions between bands has a local peak of 8.6 at 5.2 eV. For light polarised across c, the ε₂ of the transitions between bands is already over 1 at 0.3 eV, the lowest energy that is looked at, so no onset is given. A clear window, in which it stays under 1 just above the plasmon, is looked for only where the plasmon lies under 5 eV.", "At 633 nm, depending on the polarisation, it reflects 10% across c and 16% along c, a contrast of 6 points.", "Between 0.5 and 5 eV, a small sphere of it in water absorbs with its most prominent peak at 1.55 eV, where its cross-section for each volume is 39 μm² per μm³ and ε is −2.6 + 3.2i for the polarisation that absorbs most. The sphere's plasmon needs ε₁ near −3.5 and a small ε₂.", "From 6.60 eV to 7.32 eV, ε₁ is negative for one polarisation and positive for another, and that is the widest of several such stretches. But to count as hyperbolic it has to be larger in size than ε₂ in both, and no such range is 0.05 eV wide. Within that stretch it comes nearest at 6.98 eV, where ε is −0.46 + 7.2i across c and 0.46 + 7.4i along c."]}, "run_times": {"this_property": ["r²SCAN single point with independent-particle optics (16 atoms, 6×6×6 k-mesh, 246 bands, k·p interpolation between the k-points): 5.7 min on 4 vCPUs (Intel Xeon)."]}}